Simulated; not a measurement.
{"formula": "Nb5SnGe2", "space_group": "I4/mcm", "property": "optical response and colour of a metal", "method": {"name": "r²SCAN", "program": "dft", "known_error": "In our tests on 21 metals, its reflectance near 633 nm missed the measured one by 4 percentage points in the median, but by 19 to 28 in copper, TiN and AuAl₂, and in an earlier test by 38 in VN."}, "notes": ["The spectrum is that of independent particles, without local fields or spin–orbit coupling. The free electrons' damping isn't calculated, but taken as 0.1 eV. The transitions between bands are smeared by 0.1 eV, and their lifetimes, which would smooth peaks and dips, are left out.", "A reflectance is a flat surface's at normal incidence, and the colour is that of its mirror reflection in daylight. They and ε are means over polarisations. The film is free-standing and has that mean ε, and the sunlight is AM1.5G. The sphere is far smaller than the wavelength, and a value for a range is a mean over photon energy.", "The lowest plasmon is taken as the first energy at which ε₁ rises through zero with an ε₂ under 2, or under 5 if that zero is sharp. The strongest peak of energy loss can lie far higher. Over 8 eV ε₁ often grazes zero, so the plasmon can be many eV wide, and another zero could have counted. Its energy hasn't been tested against measurement."], "structure": {"cell": {"a": 6.82, "c": 12.158}, "sites": [["Nb", "4c", 0, 0, 0], ["Nb", "16l", 0.1592, 0.6592, 0.1469], ["Sn", "4a", 0, 0, 0.25], ["Ge", "8h", 0.3633, 0.8633, 0]], "relaxed_in": "r²SCAN", "starting_structure": "a calculated one from the Alexandria database"}, "values": {"unscreened_plasma_energy_of_free_electrons_eV": 3.65, "least_unscreened_plasma_energy_over_polarisations_eV": 3.4, "polarisation_of_plasmon_and_onset": "along c", "lowest_plasmon_eV": 19.44, "interband_onset_eV": null, "reflectance_percent": {"450 nm": 47, "550 nm": 49, "633 nm": 53, "650 nm": 53}, "permittivity_at_633_nm": {"ε1": 1.2, "ε2": 20}, "interband_ε2": {"0.5 eV": 64, "0.75 eV": 42, "1 eV": 35, "1.25 eV": 28, "1.5 eV": 24, "2 eV": 19, "3 eV": 14, "5 eV": 11}, "colour_CIELAB": {"L*": 76, "a*": 2, "b*": 3, "C*": 4}, "sunlight_absorbed_by_an_opaque_piece_percent": 44, "daylight_through_a_10_nm_film_percent": 26, "width_of_hyperbolic_range_eV": 0.0, "absorption_of_a_small_sphere_in_water_um2_per_um3": {"400 to 700 nm": 14, "700 to 1350 nm": 5.3}, "mean_interband_ε2_from_800_to_2500_nm": 37}, "ground_state": {"method": "r²SCAN", "program": "dft", "energy_above_hull_meV_per_atom": 0, "magnetic_order": "none"}, "notes_on_the_results": {"notes": ["The free electrons' plasma energy is 3.65 eV (3.4 across c and 4.1 along c). The plasmon is given for light polarised along c, where the crystal conducts best. That polarisation's ε₁ first rises through zero at 1.52 eV, but with an ε₂ of 22 that is too damped to count as a plasmon. The lowest zero that is sharp, or has little loss, is the plasmon at 19.44 eV.", "For light polarised along c, the ε₂ of the transitions between bands is already over 1 at 0.3 eV, the lowest energy that is looked at, so no onset is given. A clear window, in which it stays under 1 just above the plasmon, is looked for only where the plasmon lies under 5 eV.", "The absorption of a small sphere of it in water has no strong, clear peak between 0.5 and 5 eV, but rises to 47 μm² per μm³ by 5 eV. The sphere's plasmon needs ε₁ near −3.5 and a small ε₂.", "From 5.95 eV to 6.38 eV, ε₁ is negative for one polarisation and positive for another, and that is the widest of several such stretches. But to count as hyperbolic it has to be larger in size than ε₂ in both, and no such range is 0.05 eV wide. Within that stretch it comes nearest at 6.18 eV, where ε is 1.5 + 9.8i across c and −1.5 + 9.4i along c."]}, "run_times": {"this_property": ["r²SCAN single point with independent-particle optics (16 atoms, 245 k-points, 243 bands, k·p interpolation between the k-points): 2.3 min on 4 vCPUs (AMD EPYC)."]}}